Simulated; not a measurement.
{"formula": "AgZn", "space_group": "I4_1/amd", "property": "optical response and colour of a metal", "method": {"name": "r²SCAN", "program": "dft", "known_error": "In our tests on 21 metals, its reflectance near 633 nm missed the measured one by 4 percentage points in the median, but by 19 to 28 in copper, TiN and AuAl₂, and in an earlier test by 38 in VN."}, "notes": ["The spectrum is that of independent particles, without local fields or spin–orbit coupling. The free electrons' damping isn't calculated, but taken as 0.1 eV. The transitions between bands are smeared by 0.1 eV, and their lifetimes, which would smooth peaks and dips, are left out.", "A reflectance is a flat surface's at normal incidence, and the colour is that of its mirror reflection in daylight. They and ε are means over polarisations. The film is free-standing and has that mean ε, and the sunlight is AM1.5G. The sphere is far smaller than the wavelength, and a value for a range is a mean over photon energy. The dip is the lowest clear local minimum from 390 to 750 nm, and its place is only rough.", "r²SCAN puts the filled d bands of Ag too high, so any transitions from them begin too low, in a true metal by some tenths of an eV.", "The lowest plasmon is taken as the first energy at which ε₁ rises through zero with an ε₂ under 2, or under 5 if that zero is sharp. The strongest peak of energy loss can lie far higher. Over 8 eV ε₁ often grazes zero, so the plasmon can be many eV wide, and another zero could have counted. Its energy hasn't been tested against measurement."], "values": {"unscreened_plasma_energy_of_free_electrons_eV": 8.43, "least_unscreened_plasma_energy_over_polarisations_eV": 6.59, "polarisation_of_plasmon_and_onset": "across c", "lowest_plasmon_eV": 8.96, "interband_onset_eV": null, "reflectance_percent": {"450 nm": 66, "550 nm": 76, "633 nm": 80, "650 nm": 80}, "permittivity_at_633_nm": {"ε1": -21, "ε2": 14}, "dip_in_reflectance": {"wavelength_nm": 440, "reflectance_percent": 65}, "interband_ε2": {"0.5 eV": 10, "0.75 eV": 20, "1 eV": 34, "1.25 eV": 32, "1.5 eV": 21, "2 eV": 13, "3 eV": 9.6, "5 eV": 2.8}, "plasmonic_quality_−ε1/ε2_at_633_nm": 1.5, "colour_CIELAB": {"L*": 90, "a*": 1, "b*": 8, "C*": 8}, "sunlight_absorbed_by_an_opaque_piece_percent": 20, "daylight_through_a_10_nm_film_percent": 28, "width_of_hyperbolic_range_eV": 0.0, "absorption_of_a_small_sphere_in_water_um2_per_um3": {"400 to 700 nm": 15, "700 to 1350 nm": 2.1}, "mean_interband_ε2_from_800_to_2500_nm": 25}, "structure": {"origin_choice": 2, "cell": {"a": 3.843, "c": 8.448}, "sites": [["Ag", "4a", 0, 0.75, 0.125], ["Zn", "4b", 0, 0.25, 0.375]], "relaxed_in": "r²SCAN", "starting_structure": "a calculated one from the Alexandria database"}, "ground_state": {"method": "r²SCAN", "program": "dft", "energy_above_hull_meV_per_atom": 17, "magnetic_order": "none"}, "notes_on_the_results": {"notes": ["The free electrons' plasma energy is 8.43 eV (9.2 across c and 6.6 along c). The plasmon is given for light polarised across c, where the crystal conducts best. With the transitions between bands, the lowest plasmon lies at 8.96 eV, where that polarisation's ε₁ rises through zero and ε₂, with the free electrons' part, is 1.9.", "Up to 8 eV, the mean ε₂ of the transitions between bands has a local peak of 34 at 1.1 eV. For light polarised across c, the ε₂ of the transitions between bands is already over 1 at 0.3 eV, the lowest energy that is looked at, so no onset is given. A clear window, in which it stays under 1 just above the plasmon, is looked for only where the plasmon lies under 5 eV.", "Between 0.5 and 5 eV, a small sphere of it in water absorbs with its most prominent peak at 4.68 eV, where its cross-section for each volume is 187 μm² per μm³ and ε is −3.2 + 2.2i for the polarisation that absorbs most. The sphere's plasmon needs ε₁ near −3.5 and a small ε₂.", "The remaining notes are on the crystal's structure and ground state.", "Another structure of this formula, one from the Materials Project in space group Pm, lies 8 meV per atom below the crystal."]}, "run_times": {"this_property": ["r²SCAN single point with independent-particle optics (4 atoms, 972 k-points, 486-point k-mesh for the optics, 52 bands, k·p interpolation between the k-points): 29 s on 4 vCPUs (Intel Xeon)."]}}